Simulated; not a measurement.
{"formula": "Y2In5Ge", "space_group": "Pmmm", "property": "plasma frequency and Fermi velocity", "method": {"name": "r²SCAN", "program": "The DFT code and BoltzTraP2 26.3.1", "known_error": "In our tests on 28 metals, its plasma frequencies missed the measured ones by 13% in the median and were mostly too high, most of all in the magnets Fe and FeSn, at 1.7 and 2.6 times the measured."}, "notes": ["BoltzTraP2 interpolated the bands from 9229 irreducible k-points. The sums over the Fermi surface are at 300 K, without spin–orbit coupling. The plasma frequency is Drude's, unscreened. All electrons are taken to have one mean free path λ, which isn't calculated. Correlations that make electrons heavier are left out."], "values": {"plasma_frequency_eV": 5.47, "rms_fermi_velocity_1e5_m_per_s": 8.44, "resistivity_times_mean_free_path_1e-16_ohm_m2": 15.2, "lowest_plasma_frequency_eV": 5.2, "highest_plasma_frequency_eV": 5.68, "resistivity_times_mean_free_path_along_best_axis_1e-16_ohm_m2": 13.7, "resistivity_times_mean_free_path_along_worst_axis_1e-16_ohm_m2": 17.5}, "structure": {"cell": {"a": 4.449, "b": 4.768, "c": 8.985}, "sites": [["Y", "2q", 0, 0, 0.2651], ["In", "1b", 0.5, 0, 0], ["In", "1e", 0, 0.5, 0], ["In", "1g", 0, 0.5, 0.5], ["In", "2t", 0.5, 0.5, 0.2541], ["Ge", "1d", 0.5, 0, 0.5]], "relaxed_in": "r²SCAN", "starting_structure": "a calculated one, made by putting other elements into a structure from the Materials Project or the Crystallography Open Database and relaxing it with the learned potential PET-OMat"}, "ground_state": {"method": "r²SCAN", "program": "dft", "energy_above_hull_meV_per_atom": 29, "magnetic_order": "none"}, "notes_on_the_results": {"notes": ["The plasma frequency is 5.68 eV along b, 5.53 along a and 5.20 along c, with a root mean square of 5.47. On their own k-mesh, these sums have 0.38 states per eV and atom at the Fermi level.", "The resistivity times λ is 13.7 × 10⁻¹⁶ Ω m² along b, 14.8 along a and 17.5 along c, with a harmonic mean of 15.2."]}, "run_times": {"this_property": ["r²SCAN single point with band energies (8 atoms, 252 k-points, bands at 80 k-points): 19 s on 4 vCPUs (AMD EPYC).", "r²SCAN single point with band energies, 14 runs (8 atoms, 252 k-points): from 9 s (bands at 198 k-points) to 39 s (bands at 2,307 k-points) on 16 vCPUs (AMD EPYC), summing to 5.0 min.", "BoltzTraP2, band interpolation and Boltzmann transport, 4 runs (8 atoms, 5 bands): from 10 s (198 irreducible k-points) to 14 s (1,276 irreducible k-points) on 4 vCPUs (AMD EPYC), summing to 50 s.", "BoltzTraP2, band interpolation and Boltzmann transport, 2 runs (8 atoms, 5 bands): 49 s (3,390 irreducible k-points) and 5.5 min (9,229 irreducible k-points) on 32 vCPUs (AMD EPYC).", "Together these used 4.8 vCPU-hours."]}}